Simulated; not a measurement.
{"formula": "NaIn(TeO3)2", "space_group": "Pbca", "property": "relaxed structure and ground state", "method": {"name": "PBE0", "program": "dft", "in_general": "The crystal is relaxed with density functional theory in a plane-wave PAW code, using PBE0, a hybrid functional with a quarter of exact exchange, with spin. DFT starts from a learned potential's guess (PET-MAD or PET-OMat) where that lies near the starting structure, and from the starting structure too where the guess goes far. A few collinear magnetic orders are tried wherever a moment survives, and the relaxation keeps the starting symmetry unless such an order lowers it. All this is at 0 K, for perfectly ordered crystals, without zero-point energy, spin–orbit coupling, a Hubbard U or long-range dispersion forces. Here r²SCAN relaxes each crystal first and searches its magnetic orders. PBE0 then relaxes it again on a coarser k-mesh, and its energy is corrected to the usual mesh by the change that r²SCAN shows between the two. In HSE06, where we tested it, that leaves an error of about 2 meV per atom in an insulator, and up to 20 in a metal. Where both functionals give a crystal no moments and a gap of over 0.15 eV, and r²SCAN shows that the coarser mesh displaces its structure, that is corrected in the same way."}, "values": {"volume_Å3_per_atom": 15.19, "density_g_per_cm3": 5.35, "formation_energy_eV_per_atom": -1.324, "band_gap_eV": 5.13, "least_direct_gap_eV": 5.13, "magnetic_order": "none"}, "structure": {"cell": {"a": 8.338, "b": 13.665, "c": 10.662}, "sites": [["Na", "8c", 0.1055, 0.1436, 0.2683], ["In", "8c", 0.2056, 0.0139, 0.0035], ["Te", "8c", 0.0293, 0.0808, 0.7185], ["Te", "8c", 0.1536, 0.7457, 0.0178], ["O", "8c", 0.0009, 0.5142, 0.6266], ["O", "8c", 0.097, 0.7319, 0.6822], ["O", "8c", 0.1055, 0.5314, 0.1344], ["O", "8c", 0.1622, 0.1684, 0.0473], ["O", "8c", 0.1825, 0.5558, 0.8318], ["O", "8c", 0.2373, 0.1382, 0.4764]], "relaxed_in": "PBE0", "starting_structure": "a measured one from the Crystallography Open Database", "before_relaxation": {"space_group": "Pbca", "cell": {"a": 8.265, "b": 13.568, "c": 10.673}, "sites": [["Na", "8c", 0.1225, 0.145, 0.2648], ["In", "8c", 0.2052, 0.013, 0.0023], ["Te", "8c", 0.0307, 0.0799, 0.7187], ["Te", "8c", 0.1513, 0.7446, 0.0192], ["O", "8c", 0.0008, 0.5136, 0.6263], ["O", "8c", 0.1062, 0.7336, 0.6857], ["O", "8c", 0.1076, 0.533, 0.1338], ["O", "8c", 0.1596, 0.1678, 0.0417], ["O", "8c", 0.1824, 0.5548, 0.8313], ["O", "8c", 0.2391, 0.139, 0.4761]]}}, "measured": ["Measured at 298 K: a = 8.265 Å, b = 13.568 Å and c = 10.673 Å (Bae et al., Inorganic Chemistry, 2014; COD 4341254). The relaxed volume is 1.5% larger. In the measured cell, the relaxed fractional coordinates put every atom within 0.15 Å of its measured place."], "notes_on_the_results": {"notes": ["Relaxed NaIn(TeO₃)₂: space group Pbca, 80 atoms in the primitive cell, 15.19 Å³ per atom, 5.35 g/cm³", "Neighbours: Na has 8 O at 2.43 to 3.19 Å. In has 6 O at 2.12 to 2.21 Å [InO₆ octahedron, angles 77 to 102°]. Te1 and Te2 have 3 O at 1.84 to 1.90 Å [TeO₃ trigonal pyramid]. O1 has 1 Te at 1.90 Å, 2 In at 2.19 and 2.21 Å and 1 Na at 2.77 Å. O2 has 1 Te at 1.84 Å and 2 Na at 2.45 and 3.14 Å. O3 has 1 Te at 1.89 Å, 1 In at 2.12 Å (Te–O–In 118°) and 2 Na at 2.55 and 3.19 Å. O4 and O6 have 1 Te at 1.88 to 1.89 Å, 1 In at 2.15 to 2.19 Å and 1 Na at 2.43 to 2.48 Å. O5 has 1 Te at 1.88 Å, 1 In at 2.13 Å (Te–O–In 135°) and 1 Na at 2.88 Å. The shortest Na–Te distance is 3.27 Å, Na–In 3.44 Å and In–In 3.45 Å.", "Formation energy: −1.324 eV per atom, from bcc Na (space group Im-3m), tetragonal In (space group I4/mmm), trigonal Te (space group P3_121) and O₂ molecules.", "Magnetism: no moments.", "r²SCAN had relaxed the crystal to 15.12 Å³ per atom.", "Band gap (PBE0): 5.13 eV, direct, at Γ. On this structure r²SCAN's gap is 3.60 eV, and direct."]}, "run_times": {"this_calculation": ["The learned potential PET-MAD, first guess at the structure, which DFT may not use (80 atoms): 17 s on 4 vCPUs (AMD EPYC).", "r²SCAN single point, 3 runs (80 atoms): from 28 s to 50 s (both of those: 36 k-points) on 16 vCPUs, summing to 2.1 min.", "r²SCAN single point (80 atoms, 4 k-points): 1.9 min on 4 vCPUs (Intel Xeon).", "r²SCAN relaxation (80 atoms, 12 k-points, 8 steps): 39 s on 16 vCPUs (AMD EPYC).", "PBE0 relaxation (80 atoms, 4 k-points, 6 steps): 2.1 min on 32 vCPUs (AMD EPYC).", "r²SCAN single point with band energies, 2 runs (80 atoms, 12 k-points): 20 s (bands at 5 k-points) and 96 s (bands at 52 k-points) on 16 vCPUs.", "PBE0 single point (80 atoms, 4 k-points): 38 s on 32 vCPUs (AMD EPYC).", "Together these used 2.8 vCPU-hours."]}}